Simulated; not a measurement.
{"material": "amorphous Ge₃₆P₁₁Se₅₃", "nominal_atomic_percent": {"Ge": 36.0, "P": 11.0, "Se": 53.0}, "how_its_cells_were_made": "A learned potential (a NEP) cooled 6 melts of about 100 atoms (starting temperature 1200 K) at 0.7 K/ps, under 0.3 GPa, and another, PET-MAD, annealed them. VASP, in r²SCAN+rVV10 without spin, then relaxed each glass's atoms and volume at 0 K. The melts were cooled under a load, which was chosen to bring six trial glasses near their measured densities. So fast a quench leaves more disorder than a real glass has, and the composition may really crystallise or unmix.", "cell": "Number 1 of 6. One cell's values scatter about the glass's.", "atoms_in_the_cell": {"Ge": 35, "P": 10, "Se": 51}, "structure": {"method": "A learned potential's quench, last relaxed in r²SCAN+rVV10 by our DFT code.", "cubic_cell_side_angstrom": 13.917, "positions_angstrom": {"Ge": [[8.62, 2.98, 5.73], [2.67, 3.46, 13.18], [12.96, 2.12, 4.44], [9.0, 4.06, 3.48], [12.91, 3.61, 12.76], [2.62, 5.13, 6.59], [4.41, 5.47, 11.26], [7.68, 0.75, 6.83], [2.21, 7.97, 13.47], [3.02, 8.58, 5.65], [4.06, 12.39, 3.55], [0.5, 13.39, 6.9], [10.26, 11.81, 1.5], [3.49, 8.02, 8.93], [9.28, 0.97, 9.94], [11.05, 4.14, 2.04], [9.87, 7.17, 5.51], [5.2, 0.8, 13.23], [13.21, 8.56, 6.99], [6.59, 8.02, 10.88], [6.85, 7.12, 13.17], [9.85, 8.57, 0.18], [12.06, 6.44, 10.41], [13.56, 11.13, 11.99], [5.75, 4.77, 4.25], [10.85, 5.58, 7.16], [2.81, 6.0, 2.99], [10.59, 10.8, 5.6], [5.28, 0.6, 9.22], [4.45, 13.59, 6.39], [3.38, 10.22, 1.48], [7.97, 13.7, 13.14], [12.86, 13.23, 3.4], [11.67, 6.11, 0.65], [9.59, 8.57, 8.67]], "P": [[11.87, 0.24, 11.83], [1.34, 13.36, 10.1], [11.8, 12.13, 10.83], [0.73, 2.03, 12.3], [10.33, 6.71, 12.7], [12.52, 1.08, 9.8], [13.72, 0.22, 13.16], [0.75, 1.63, 10.13], [1.28, 12.78, 12.26], [13.18, 12.89, 9.22]], "Se": [[5.01, 9.5, 9.95], [5.73, 12.48, 8.05], [13.09, 6.13, 7.72], [8.53, 9.37, 10.6], [11.77, 8.28, 1.56], [11.71, 8.55, 4.91], [12.64, 11.7, 1.63], [9.75, 6.23, 9.24], [3.96, 3.19, 11.08], [11.44, 2.49, 0.36], [13.15, 11.82, 5.31], [9.98, 10.78, 13.28], [13.82, 1.85, 6.62], [7.04, 4.75, 6.28], [1.4, 6.71, 5.01], [10.56, 3.28, 7.19], [3.72, 1.54, 7.65], [5.61, 0.1, 4.36], [1.91, 9.38, 7.93], [8.34, 8.64, 6.66], [11.82, 3.96, 10.71], [3.69, 1.84, 0.76], [5.18, 10.38, 3.03], [1.78, 8.59, 2.04], [7.59, 8.53, 0.99], [2.72, 12.18, 5.56], [3.85, 9.8, 13.16], [11.04, 0.76, 3.99], [4.49, 6.95, 7.02], [9.54, 0.08, 0.99], [9.74, 13.77, 7.74], [4.21, 13.82, 11.21], [3.61, 3.79, 4.63], [2.43, 6.62, 10.52], [6.3, 5.88, 9.87], [4.84, 5.93, 13.61], [7.18, 2.04, 12.86], [6.07, 12.73, 0.28], [7.12, 2.1, 9.03], [6.87, 3.59, 2.49], [9.21, 11.05, 3.43], [13.87, 5.52, 13.77], [8.91, 6.49, 3.49], [8.52, 5.39, 12.93], [8.29, 12.85, 10.99], [13.84, 8.95, 12.28], [12.73, 4.38, 3.79], [5.08, 6.95, 3.58], [11.64, 9.65, 8.64], [0.61, 0.94, 3.06], [2.59, 12.48, 1.69]]}}, "density": {"method": "The volume that VASP's r²SCAN+rVV10 gave after the learned potential's quench.", "known_error": "It was about 4% under the measured density in 32 chalcogenide glasses and films.", "g_per_cm3": 4.24}, "thermal_conductivity": {"method": "Calculated by the harmonic theory of Allen and Feldman, in r²SCAN+rVV10 without spin, by our plane-wave PAW DFT code. That relaxed the cell's atoms again at its volume, to 0.003 eV/Å, and found its force constants by perturbation theory, at 300 eV and Γ. They were interpolated to 4×4×4 wavevectors, with the long-ranged forces of the Born charges. A mode's diffusivity sums its couplings to the others by the heat flux, and we gave that sum's delta function a Gaussian's standard deviation of 0.47 meV, which is four spacings of the lower half of the modes. The modes have Bose–Einstein statistics, and the structure is frozen at every temperature. Anharmonicity, the long free paths of sound waves, any electrons' heat and a film's interfaces are left out.", "known_error": "It usually reads low, and it failed its check on changes. For about 35 chalcogenide glasses and films at room temperature, it gave a median of about 0.75 of the measured value, and 0.6 to 1.15 for eight in ten. Most bulk selenides read about 0.7, as did Ge₂Sb₂Te₅, the best-measured film, while one laboratory's films and two Te-rich glasses mostly read high. It followed the changes among bulk Ge–Ga–Se glasses, but among like tellurides it did worse than assuming none. Other temperatures are unchecked, and many such glasses soften or crystallise below 600 K.", "at_300_k_w_per_m_k": 0.155, "along_x_y_and_z_at_300_k_w_per_m_k": [0.134, 0.154, 0.178], "by_temperature_w_per_m_k": {"100 K": 0.138, "150 K": 0.147, "200 K": 0.152, "250 K": 0.154, "300 K": 0.155, "400 K": 0.156, "500 K": 0.157, "600 K": 0.157}}, "dielectric_response": {"method": "Perturbation theory in r²SCAN+rVV10 by our DFT code, on one shifted k-point, with the ions' part from the harmonic modes at Γ. One soft mode can dominate that part in a cell.", "known_error": "These weren't checked against measurements, and defect levels in a quenched cell's gap can inflate them. In 99 chalcogenide cells the electronic constant was a median 6% above that of a method in VASP, and the static one 9%. In this cell, the program warned that the k-points may be too few for this response.", "electronic_dielectric_constant": 8.12, "static_dielectric_constant": 14.5, "mean_born_charges_e": {"Ge": 2.19, "P": -0.01, "Se": -1.5}}, "run_times": ["r²SCAN+rVV10 relaxation, perturbation theory with a field and Allen–Feldman sums in our DFT code (96 atoms): 862 s on 16 vCPUs (AMD EPYC)."]}